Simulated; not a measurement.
{"series": "XPS lines: the dangling bonds of one stack, in a stack of Al₂O₃ on Ga-terminated GaAs(001)", "what_changes": "its site. The atom with the hole differs too, as each member says", "about": "These values are gathered from the members' own records, and the series may have further members that aren't given here. A pair of members is compared in the methods that have both. The methods disagree on it if two put it in opposite orders, each by more than any stated margin, and it's otherwise too close to tell if one is within that margin. Signs are counted likewise. A percentage is null where the mean size is within the margin. Agreement between methods doesn't show that they're right.", "quantities": [{"quantity": "the change that the defect makes in an atom's Ga 2p binding energy, in eV, with the defect in charge −1", "methods_and_checks": ["XPS binding energies by ΔSCF in VASP 6.6.1, with plane waves to 420 eV and PAW potentials, in the screened hybrid HSE06, the meta-GGA r²SCAN and the GGA PBEsol, each self-consistent. A binding energy is the total energy with one core electron taken from one atom, less the ground state's, with the atoms held. The valence electrons relax about the hole. The hole is spherical and has no spin, and the other core electrons are frozen, so there are no multiplets, spin–orbit splittings, satellites or widths. The structures were relaxed beforehand in our DFT code's HSE06. The runs have the one k-point (¼, ¼, ¼). The electron leaves the cell, and the hole's periodic images are removed by this study's own solution of Komsa and Pasquarello's model, with the layers' calculated optical permittivities. That leaves a lone hole at its nearest interface, with the thick layer on each side going on for ever, and with any layer of under 8.5 Å between them as it is. No layer has free carriers. The defect has the lowest form that a search found near its site, from starts that were built by rule or proposed by learned potentials. It's named as it was built, and its bonds show what it became. Only a few of the added and near atoms have a hole. Most near ones were picked for a bond to an added atom or for the largest change of their potential in our DFT code, so they aren't typical. Each charge has the spin that a search for lower electronic states found in our DFT code, and keeps it with the hole. Of the charges that stayed at the defect, those given are up to three that HSE06 has lowest as the Fermi level crosses the gap of GaAs, with the one at its top, and the neutral one of a bare O vacancy. None under −4 was tried, and those over +4 only for some impurities and added protons. The defect's own images are removed by that model too, with static permittivities, and its cell is lined up with the clean stack at the far atoms. Each binding energy is calculated as a difference from the same line in a gas. A shift uses no measured value. The valence edge of GaAs is its bulk's, at the layer's middle in the clean stack, in each functional's own bands, and a crystal's includes spin–orbit coupling. Its distance from this cell's last filled level is our DFT code's, with r²SCAN's for PBEsol. A measurement from the Fermi level is higher by that level's height over the edge. Against measurements, this study's HSE06 values (r²SCAN's at metals) were off on average by 0.32 eV (28.4%) in 55 shifts of atoms at interfaces or defects (with the right sign in 50 of the 51 of 0.3 eV or more), 0.33 eV (12.1%) in 16 shifts between layers (with the right sign in 16 of the 16 of 0.3 eV or more) and 0.42 eV (42% of a typical shift of 1 eV) in 38 lines counted from another element's or from a metal's Fermi level. Our marks are 25% with nine right signs in ten for each of the first two groups, and 0.5 eV for the third. By those, the first misses. Without GeO₂'s values, whose miss led us to change Ge's PAW file, the first group was 0.29 eV (26.6%) off, and the first misses. 49 more measured values have no calculated one. A measured peak's assignment to a bonding is itself often inferred, and some were measured on another shell, as Ga's and Ge's 3d. Of the shifts in the first two groups, Ga's 6 were 0.39 eV (55%) off, too small. As a test of the frozen core, HSE06's shifts between gas molecules were set against all-electron ΔSCF in PySCF: Ga 2p was, on average over 2 shifts, 0.08 eV (5%) too large. Each value is one atom's, in one small model, and atoms of one bonding differ by a few tenths of an eV in a glass. The core is frozen but for the hole."], "members": [{"member": "a dangling bond on Ga, backed by two As and one O (built at H115), 0.2 Å into the GaAs from interface 1: Ga103, 0.0 Å from the defect's centre, with bonds to two As and one O", "note": "With the defect in charge −1, 9 bonds beyond the defect's own atoms have formed or broken, so the changes include a rearrangement of the stack.", "HSE06": -0.75, "r²SCAN": -0.76, "PBEsol": -0.61}, {"member": "a dangling bond on Ga, backed by two As and one O (built at H121), 0.1 Å into the GaAs from interface 2: Ga1, 0.0 Å from the defect's centre, with bonds to two As and one O", "HSE06": -1.11, "r²SCAN": -1.11, "PBEsol": -0.92}], "agreement": {"margin": 0.1, "all methods": {"on_each_member's_sign": {"agree": 2, "disagree": 0}, "on_each_pair's_order": {"agree": 1, "disagree": 0}}, "r²SCAN against HSE06": {"on_each_member's_sign": {"agree": 2, "disagree": 0}, "on_each_pair's_order": {"agree": 1, "disagree": 0}, "mean_difference": -0.005, "mean_absolute_difference_as_percent_of_the_mean_size": 0.5, "mean_absolute_difference_in_changes_between_members_as_percent_of_their_mean_size": 2.8}, "PBEsol against HSE06": {"on_each_member's_sign": {"agree": 2, "disagree": 0}, "on_each_pair's_order": {"agree": 1, "disagree": 0}, "mean_difference": 0.165, "mean_absolute_difference_as_percent_of_the_mean_size": 17.7, "mean_absolute_difference_in_changes_between_members_as_percent_of_their_mean_size": 13.9}}}, {"quantity": "the change that the defect makes in an atom's O 1s binding energy, in eV, with the defect in charge −1", "methods_and_checks": ["XPS binding energies by ΔSCF in VASP 6.6.1, with plane waves to 420 eV and PAW potentials, in the screened hybrid HSE06, the meta-GGA r²SCAN and the GGA PBEsol, each self-consistent. A binding energy is the total energy with one core electron taken from one atom, less the ground state's, with the atoms held. The valence electrons relax about the hole. The hole is spherical and has no spin, and the other core electrons are frozen, so there are no multiplets, spin–orbit splittings, satellites or widths. The structures were relaxed beforehand in our DFT code's HSE06. The runs have the one k-point (¼, ¼, ¼). The electron leaves the cell, and the hole's periodic images are removed by this study's own solution of Komsa and Pasquarello's model, with the layers' calculated optical permittivities. That leaves a lone hole at its nearest interface, with the thick layer on each side going on for ever, and with any layer of under 8.5 Å between them as it is. No layer has free carriers. The defect has the lowest form that a search found near its site, from starts that were built by rule or proposed by learned potentials. It's named as it was built, and its bonds show what it became. Only a few of the added and near atoms have a hole. Most near ones were picked for a bond to an added atom or for the largest change of their potential in our DFT code, so they aren't typical. Each charge has the spin that a search for lower electronic states found in our DFT code, and keeps it with the hole. Of the charges that stayed at the defect, those given are up to three that HSE06 has lowest as the Fermi level crosses the gap of GaAs, with the one at its top, and the neutral one of a bare O vacancy. None under −4 was tried, and those over +4 only for some impurities and added protons. The defect's own images are removed by that model too, with static permittivities, and its cell is lined up with the clean stack at the far atoms. Each binding energy is calculated as a difference from the same line in a gas, and put on an absolute scale by the measured O 1s at 539.9 eV in H₂O (as given in Huang, J. Chem. Theory Comput., 20, 7990, 2024). A shift uses no measured value. The valence edge of GaAs is its bulk's, at the layer's middle in the clean stack, in each functional's own bands, and a crystal's includes spin–orbit coupling. Its distance from this cell's last filled level is our DFT code's, with r²SCAN's for PBEsol. A measurement from the Fermi level is higher by that level's height over the edge. Against measurements, this study's HSE06 values (r²SCAN's at metals) were off on average by 0.32 eV (28.4%) in 55 shifts of atoms at interfaces or defects (with the right sign in 50 of the 51 of 0.3 eV or more), 0.33 eV (12.1%) in 16 shifts between layers (with the right sign in 16 of the 16 of 0.3 eV or more) and 0.42 eV (42% of a typical shift of 1 eV) in 38 lines counted from another element's or from a metal's Fermi level. Our marks are 25% with nine right signs in ten for each of the first two groups, and 0.5 eV for the third. By those, the first misses. Without GeO₂'s values, whose miss led us to change Ge's PAW file, the first group was 0.29 eV (26.6%) off, and the first misses. 49 more measured values have no calculated one. A measured peak's assignment to a bonding is itself often inferred, and some were measured on another shell, as Ga's and Ge's 3d. Of the shifts in the first two groups, O's 12 were 0.50 eV (32.1%) off. As a test of the frozen core, HSE06's shifts between gas molecules were set against all-electron ΔSCF in PySCF: O 1s was, on average over 15 shifts, 0.02 eV (1%) off. Each value is one atom's, in one small model, and atoms of one bonding differ by a few tenths of an eV in a glass. The core is frozen but for the hole."], "members": [{"member": "a dangling bond on Ga, backed by two As and one O (built at H115), 0.2 Å into the GaAs from interface 1: O106, 2.3 Å from the defect's centre, with bonds to two Ga and one Al", "note": "With the defect in charge −1, 9 bonds beyond the defect's own atoms have formed or broken, so the changes include a rearrangement of the stack.", "HSE06": -0.95, "r²SCAN": -0.92, "PBEsol": -0.83}, {"member": "a dangling bond on Ga, backed by two As and one O (built at H121), 0.1 Å into the GaAs from interface 2: O117, 2.1 Å from the defect's centre, with bonds to two Ga and one Al", "HSE06": -1.08, "r²SCAN": -1.04, "PBEsol": -0.94}], "agreement": {"margin": 0.1, "all methods": {"on_each_member's_sign": {"agree": 2, "disagree": 0}, "on_each_pair's_order": {"agree": 1, "disagree": 0}}, "r²SCAN against HSE06": {"on_each_member's_sign": {"agree": 2, "disagree": 0}, "on_each_pair's_order": {"agree": 1, "disagree": 0}, "mean_difference": 0.035, "mean_absolute_difference_as_percent_of_the_mean_size": 3.4, "mean_absolute_difference_in_changes_between_members_as_percent_of_their_mean_size": 7.7}, "PBEsol against HSE06": {"on_each_member's_sign": {"agree": 2, "disagree": 0}, "on_each_pair's_order": {"agree": 1, "disagree": 0}, "mean_difference": 0.13, "mean_absolute_difference_as_percent_of_the_mean_size": 12.8, "mean_absolute_difference_in_changes_between_members_as_percent_of_their_mean_size": 15.4}}}, {"quantity": "the change that the defect makes in an atom's Ga 2p binding energy, in eV, with the defect in charge +1", "methods_and_checks": ["XPS binding energies by ΔSCF in VASP 6.6.1, with plane waves to 420 eV and PAW potentials, in the screened hybrid HSE06, the meta-GGA r²SCAN and the GGA PBEsol, each self-consistent. A binding energy is the total energy with one core electron taken from one atom, less the ground state's, with the atoms held. The valence electrons relax about the hole. The hole is spherical and has no spin, and the other core electrons are frozen, so there are no multiplets, spin–orbit splittings, satellites or widths. The structures were relaxed beforehand in our DFT code's HSE06. The runs have the one k-point (¼, ¼, ¼). The electron leaves the cell, and the hole's periodic images are removed by this study's own solution of Komsa and Pasquarello's model, with the layers' calculated optical permittivities. That leaves a lone hole at its nearest interface, with the thick layer on each side going on for ever, and with any layer of under 8.5 Å between them as it is. No layer has free carriers. The defect has the lowest form that a search found near its site, from starts that were built by rule or proposed by learned potentials. It's named as it was built, and its bonds show what it became. Only a few of the added and near atoms have a hole. Most near ones were picked for a bond to an added atom or for the largest change of their potential in our DFT code, so they aren't typical. Each charge has the spin that a search for lower electronic states found in our DFT code, and keeps it with the hole. Of the charges that stayed at the defect, those given are up to three that HSE06 has lowest as the Fermi level crosses the gap of GaAs, with the one at its top, and the neutral one of a bare O vacancy. None under −4 was tried, and those over +4 only for some impurities and added protons. The defect's own images are removed by that model too, with static permittivities, and its cell is lined up with the clean stack at the far atoms. Each binding energy is calculated as a difference from the same line in a gas. A shift uses no measured value. The valence edge of GaAs is its bulk's, at the layer's middle in the clean stack, in each functional's own bands, and a crystal's includes spin–orbit coupling. Its distance from this cell's last filled level is our DFT code's, with r²SCAN's for PBEsol. A measurement from the Fermi level is higher by that level's height over the edge. Against measurements, this study's HSE06 values (r²SCAN's at metals) were off on average by 0.32 eV (28.4%) in 55 shifts of atoms at interfaces or defects (with the right sign in 50 of the 51 of 0.3 eV or more), 0.33 eV (12.1%) in 16 shifts between layers (with the right sign in 16 of the 16 of 0.3 eV or more) and 0.42 eV (42% of a typical shift of 1 eV) in 38 lines counted from another element's or from a metal's Fermi level. Our marks are 25% with nine right signs in ten for each of the first two groups, and 0.5 eV for the third. By those, the first misses. Without GeO₂'s values, whose miss led us to change Ge's PAW file, the first group was 0.29 eV (26.6%) off, and the first misses. 49 more measured values have no calculated one. A measured peak's assignment to a bonding is itself often inferred, and some were measured on another shell, as Ga's and Ge's 3d. Of the shifts in the first two groups, Ga's 6 were 0.39 eV (55%) off, too small. As a test of the frozen core, HSE06's shifts between gas molecules were set against all-electron ΔSCF in PySCF: Ga 2p was, on average over 2 shifts, 0.08 eV (5%) too large. Each value is one atom's, in one small model, and atoms of one bonding differ by a few tenths of an eV in a glass. The core is frozen but for the hole."], "members": [{"member": "a dangling bond on Ga, backed by two As and one O (built at H115), 1.1 Å into the GaAs from interface 1: Ga103, 0.0 Å from the defect's centre, with bonds to two As and one O", "HSE06": 1.12, "r²SCAN": 0.98, "PBEsol": 0.86}, {"member": "a dangling bond on Ga, backed by two As and one O (built at H121), 0.9 Å into the GaAs from interface 2: Ga1, 0.0 Å from the defect's centre, with bonds to two As and one O", "HSE06": 1.19, "r²SCAN": 0.96}], "agreement": {"margin": 0.1, "all methods": {"on_each_member's_sign": {"agree": 2, "disagree": 0}, "on_each_pair's_order": {"agree": 0, "disagree": 0, "too_close_to_tell": 1}}, "r²SCAN against HSE06": {"on_each_member's_sign": {"agree": 2, "disagree": 0}, "on_each_pair's_order": {"agree": 0, "disagree": 0, "too_close_to_tell": 1}, "mean_difference": -0.185, "mean_absolute_difference_as_percent_of_the_mean_size": 16.0, "mean_absolute_difference_in_changes_between_members_as_percent_of_their_mean_size": null}}}, {"quantity": "the change that the defect makes in an atom's O 1s binding energy, in eV, with the defect in charge +1", "methods_and_checks": ["XPS binding energies by ΔSCF in VASP 6.6.1, with plane waves to 420 eV and PAW potentials, in the screened hybrid HSE06, the meta-GGA r²SCAN and the GGA PBEsol, each self-consistent. A binding energy is the total energy with one core electron taken from one atom, less the ground state's, with the atoms held. The valence electrons relax about the hole. The hole is spherical and has no spin, and the other core electrons are frozen, so there are no multiplets, spin–orbit splittings, satellites or widths. The structures were relaxed beforehand in our DFT code's HSE06. The runs have the one k-point (¼, ¼, ¼). The electron leaves the cell, and the hole's periodic images are removed by this study's own solution of Komsa and Pasquarello's model, with the layers' calculated optical permittivities. That leaves a lone hole at its nearest interface, with the thick layer on each side going on for ever, and with any layer of under 8.5 Å between them as it is. No layer has free carriers. The defect has the lowest form that a search found near its site, from starts that were built by rule or proposed by learned potentials. It's named as it was built, and its bonds show what it became. Only a few of the added and near atoms have a hole. Most near ones were picked for a bond to an added atom or for the largest change of their potential in our DFT code, so they aren't typical. Each charge has the spin that a search for lower electronic states found in our DFT code, and keeps it with the hole. Of the charges that stayed at the defect, those given are up to three that HSE06 has lowest as the Fermi level crosses the gap of GaAs, with the one at its top, and the neutral one of a bare O vacancy. None under −4 was tried, and those over +4 only for some impurities and added protons. The defect's own images are removed by that model too, with static permittivities, and its cell is lined up with the clean stack at the far atoms. Each binding energy is calculated as a difference from the same line in a gas, and put on an absolute scale by the measured O 1s at 539.9 eV in H₂O (as given in Huang, J. Chem. Theory Comput., 20, 7990, 2024). A shift uses no measured value. The valence edge of GaAs is its bulk's, at the layer's middle in the clean stack, in each functional's own bands, and a crystal's includes spin–orbit coupling. Its distance from this cell's last filled level is our DFT code's, with r²SCAN's for PBEsol. A measurement from the Fermi level is higher by that level's height over the edge. Against measurements, this study's HSE06 values (r²SCAN's at metals) were off on average by 0.32 eV (28.4%) in 55 shifts of atoms at interfaces or defects (with the right sign in 50 of the 51 of 0.3 eV or more), 0.33 eV (12.1%) in 16 shifts between layers (with the right sign in 16 of the 16 of 0.3 eV or more) and 0.42 eV (42% of a typical shift of 1 eV) in 38 lines counted from another element's or from a metal's Fermi level. Our marks are 25% with nine right signs in ten for each of the first two groups, and 0.5 eV for the third. By those, the first misses. Without GeO₂'s values, whose miss led us to change Ge's PAW file, the first group was 0.29 eV (26.6%) off, and the first misses. 49 more measured values have no calculated one. A measured peak's assignment to a bonding is itself often inferred, and some were measured on another shell, as Ga's and Ge's 3d. Of the shifts in the first two groups, O's 12 were 0.50 eV (32.1%) off. As a test of the frozen core, HSE06's shifts between gas molecules were set against all-electron ΔSCF in PySCF: O 1s was, on average over 15 shifts, 0.02 eV (1%) off. Each value is one atom's, in one small model, and atoms of one bonding differ by a few tenths of an eV in a glass. The core is frozen but for the hole."], "members": [{"member": "a dangling bond on Ga, backed by two As and one O (built at H115), 1.1 Å into the GaAs from interface 1: O106, 1.9 Å from the defect's centre, with bonds to two Ga and one Al", "HSE06": 0.58, "r²SCAN": 0.55, "PBEsol": 0.48}, {"member": "a dangling bond on Ga, backed by two As and one O (built at H121), 0.9 Å into the GaAs from interface 2: O117, 1.8 Å from the defect's centre, with bonds to two Ga and one Al", "HSE06": 0.66, "r²SCAN": 0.61, "PBEsol": 0.54}], "agreement": {"margin": 0.1, "all methods": {"on_each_member's_sign": {"agree": 2, "disagree": 0}, "on_each_pair's_order": {"agree": 0, "disagree": 0, "too_close_to_tell": 1}}, "r²SCAN against HSE06": {"on_each_member's_sign": {"agree": 2, "disagree": 0}, "on_each_pair's_order": {"agree": 0, "disagree": 0, "too_close_to_tell": 1}, "mean_difference": -0.04, "mean_absolute_difference_as_percent_of_the_mean_size": 6.5, "mean_absolute_difference_in_changes_between_members_as_percent_of_their_mean_size": null}, "PBEsol against HSE06": {"on_each_member's_sign": {"agree": 2, "disagree": 0}, "on_each_pair's_order": {"agree": 0, "disagree": 0, "too_close_to_tell": 1}, "mean_difference": -0.11, "mean_absolute_difference_as_percent_of_the_mean_size": 17.7, "mean_absolute_difference_in_changes_between_members_as_percent_of_their_mean_size": null}}}]}